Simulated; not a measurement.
{"kind": "the pinning of a ferroelectric domain wall by a point defect", "material": "GaN", "phase": "wurtzite (P6₃mc), whose non-polar parent has flat hexagonal layers. That phase is assumed, and needn't be the stable one, nor switch in practice", "condition": "on its own relaxed lattice", "wall": "180° wall on (11-20), the armchair inversion boundary", "defect": "O in place of N, with a charge of +1", "site": "at (0.667, 0.333, 0) of the non-polar parent's cell", "method": "Plane-wave PAW DFT at 0 K, with no applied field and no zero-point energy, in our DFT code, whose builds are named with the runs below. The main method is r²SCAN+rVV10, on whose forces the structures were relaxed. The periodic cell has 240 sites and two walls, and is 24 Å long. Its vectors are held at the clean cell's, midway through a step. The defect repeats every 10.3 Å along the wall, one to 114 Å², and every energy is for that area. A uniform background balances its charge, with no correction. Its images make a charged sheet, whose field can attract a wall that is more polarisable than a domain. One wall was put at 6 places, 1.6 Å apart. At each, the defect began on its own site, wherever the switching had carried that, and its diffusion wasn't searched. Deep in a domain the defect lies 7.1 Å or more from either wall. Each time DFT relaxed it, the learned potential PET-MAD then relaxed 11 shaken copies, and DFT tried the lowest other forms that it found, and those from the wall's other places, if any. A wall's stated distance leaves out any slide or lean of under a fifth of a step. At its lowest place, the host's moves and any empty site count from a clean cell whose wall lies only about there, which can shift them by 0.1 Å or more. A climbing elastic band joins each place to the next. It began on the clean wall's path, and on another too where PET-MAD found a lower one from other orders of the moving rows. The wall was held flat, so that all the rows of atoms in one plane reverse together, and PET-MAD proposed the band's steps. A wall that moves row by row meets lower barriers. The values in r²SCAN, PBEsol, LDA and HSE06 are single points on the main method's structures, stretched to each one's own lattice, which tend to agree better than separate relaxations would. Our DFT code's energies are on a shifted 2×2×1 k-mesh, at a cutoff of 540 eV (510 in HSE06). Its search for lower electronic states was on for each of those points, which were closed shells, without spin.", "numerical_checks": "For 55 cases in AlN, GaN and ZnO, a cell of 1.5 or 2 times the area, with longer columns, changed 54 bindings by 0.012 eV on average (7% of their mean size, and 0.15 eV at most, though some under 0.04 eV rose by half or more), and one by 0.22 eV, or 46% (GaN's N vacancy with a charge of +3, which took another form in the wider cell). But the barrier through the defect, less the clean wall's, fell in 46 of the 47 that have one, on average by about 100% of its mean size, and in nine enough to change its sign. For three defects in PbTiO₃, at 2.25 times the area, those two changes were 27% and 87%. For six at HfO₂'s Pbca wall, at twice the area, they were 7% and 104%, and for a charged vacancy the second changed sign. At another of HfO₂'s (010) walls three bindings fell by 8 to 38%, most for a charged vacancy that had held the wall partway through a step. So barriers, and such bindings, hold only for the cell that is named. Other walls of fluorites, and the niobates, hadn't been compared so. In 16 cases VASP's bindings on the same structures differed by 4% on average. Three times as many shaken copies changed none of 15 defects in AlN, HfO₂ and PbTiO₃ by over 1 meV, but shakes can miss a lower form altogether. Only fluorites can have had such starts, and the method says if they did. ", "series": ["The 180° wall on (11-20), the armchair inversion boundary, in GaN, on its own relaxed lattice, with a defect at (0.667, 0.333, 0) of the non-polar parent's cell, in a supercell of 240 sites, changing the defect"], "lab_check": "No measured barrier or binding energy was found, nor any directly measured wall energy, so those are unchecked. The main method met five of six marks on walls' structure and gap, which were set beforehand. At GaN's (10-10) wall one domain's Ga layers lie 7.5 pm along c from the other's N layers, against a measured 8 ± 1 (7% less), and the wall expands by 4.7 pm, against 0 ± 4, which is the miss (1.7% of the planes' spacing; Labat et al., doi:10.1021/acsnano.5b03857). That plane is lower than (11-20), as is seen. The gap there is unchanged within 0.4%, where luminescence suggests a fall of 0.55% (arXiv:1607.04036). That met its mark only barely, so small changes of a gap shouldn't be trusted. In GaN with 31% Sc, the steps between facing columns are 2% larger for the metals, and 15% smaller for N, than those imaged in a film that its authors modelled at that share (arXiv:2312.08645).", "frame": "The wall lies in the xy plane, with the domain A above it and B below, and a step moves it upwards, so that B grows. From the non-polar parent, A's cations are shifted against its anions towards +x, and B's towards −x, and at a 90° wall both towards +z as well. A row is a line of atoms along x.", "meanings": "The binding energy is how far the lowest of the wall's places lies below the defect deep in the domain that it prefers. It's about zero or negative for a defect that repels the wall. The highest climb is the largest rise from any place to a later one as the wall passes, where steps beyond those calculated are taken to have the clean barrier.", "binding_energy_eV": {"r²SCAN+rVV10": 0.168, "r²SCAN": 0.165, "PBEsol": 0.163, "LDA": 0.17, "HSE06": 0.167}, "energy_deep_in_B_less_that_deep_in_A_eV": {"r²SCAN+rVV10": 0.0, "r²SCAN": 0.0, "PBEsol": 0.0, "LDA": 0.0, "HSE06": 0.0}, "clean_wall's_barrier_eV": {"r²SCAN+rVV10": 2.263, "r²SCAN": 2.256, "PBEsol": 2.176, "LDA": 2.277, "HSE06": 2.262}, "barrier_of_the_step_through_the_defect_upwards_and_downwards_eV": {"r²SCAN+rVV10": [2.112, 2.112], "r²SCAN": [2.111, 2.111], "PBEsol": [2.028, 2.027], "LDA": [2.123, 2.123], "HSE06": [2.122, 2.122]}, "highest_climb_to_pass_the_defect_upwards_and_downwards_eV": {"r²SCAN+rVV10": [2.431, 2.431], "r²SCAN": [2.421, 2.421], "PBEsol": [2.34, 2.339], "LDA": [2.447, 2.447], "HSE06": [2.429, 2.429]}, "agreement": "The methods agree on the sign of the defect's binding energy to the wall, and span 4% of the largest value. The methods agree on the sign of the barrier of the step through the defect, as the mean of its two directions, less the clean wall's, and span 10% of the largest value. The methods agree on the sign of the highest climb to pass the defect, in the harder direction, less the clean wall's barrier, and span 4% of the largest value.", "as_the_wall_passes": {"states": ["defect deep in A", "wall 4.0 Å below the defect", "top of band 1", "wall 2.4 Å below the defect", "top of band 2", "wall 0.8 Å below the defect", "top of band 3", "wall 0.8 Å above the defect", "top of band 4", "wall 2.4 Å above the defect", "top of band 5", "wall 4.0 Å above the defect", "defect deep in B"], "energies_eV": {"r²SCAN+rVV10": [0.0, -0.011, 2.257, 0.026, 2.139, -0.168, 1.944, -0.168, 2.139, 0.026, 2.258, -0.011, 0.0], "r²SCAN": [0.0, -0.011, 2.251, 0.027, 2.137, -0.165, 1.946, -0.165, 2.138, 0.027, 2.252, -0.011, 0.0], "PBEsol": [0.0, -0.011, 2.172, 0.024, 2.05, -0.163, 1.864, -0.163, 2.05, 0.023, 2.172, -0.01, 0.0], "LDA": [0.0, -0.011, 2.272, 0.024, 2.145, -0.17, 1.953, -0.17, 2.146, 0.024, 2.273, -0.01, 0.0], "HSE06": [0.0, -0.011, 2.259, 0.029, 2.15, -0.167, 1.955, -0.167, 2.15, 0.029, 2.259, -0.011, 0.0]}}, "in_r²SCAN+rVV10": {"clean_wall_energy_mJ_per_m2": 398, "single_domain": {"lattice_Å": {"a": 3.177, "c": 5.174}, "change_of_polarisation_as_the_wall_passes_by_Berry_phases_µC_per_cm2": 268.4}, "deep_in_A": {"O in place of N": {"distances_to_the_nearest_counter_ions_Å": [2.02, 2.02, 2.02, 2.03, 3.24], "Bader_charge": -1.35}, "furthest_move_of_a_host_atom": "Ga, by 0.08 Å"}, "deep_in_B": {"O in place of N": {"distances_to_the_nearest_counter_ions_Å": [2.02, 2.02, 2.02, 2.03, 3.24], "Bader_charge": -1.35}, "furthest_move_of_a_host_atom": "Ga, by 0.08 Å"}, "at_the_lowest_of_the_wall's_places": {"O in place of N": {"distances_to_the_nearest_counter_ions_Å": [1.96, 1.99, 2.03, 2.08, 3.21], "Bader_charge": -1.36}, "furthest_move_of_a_host_atom": "Ga, by 0.11 Å"}}, "from_the_last_filled_level_to_the_first_empty_one_on_the_k-mesh_deep_in_A_deep_in_B_and_at_the_lowest_place_eV": {"about": "The charged sheet bends the bands across this cell, which can narrow these by 1 eV or more, and in a squat cell its images can widen them. So they're neither the crystal's gap nor a lone defect's level.", "r²SCAN+rVV10": [3.0, 3.0, 3.02], "HSE06": [3.82, 3.82, 3.84], "with_the_walls_and_no_defect": {"r²SCAN+rVV10": 3.21, "HSE06": 4.04}}, "structure_in_r²SCAN+rVV10": {"about": "The atoms within 3.9 Å of the defect at the lowest of the wall's places, in Å from it.", "atoms": ["O 0.000 0.000 0.000", "Ga 0.619 -1.861 0.007", "Ga 0.653 0.964 1.620", "Ga -0.093 0.985 -1.770", "Ga -2.083 -0.002 -0.017", "N -2.026 0.926 -1.683", "N -0.012 0.004 3.134", "N 2.567 -1.802 -0.006", "N 2.568 0.928 1.548", "N -2.562 -1.819 -0.016", "N -0.020 -2.734 1.566", "N -0.017 2.750 1.548", "N -2.587 0.932 1.556", "Ga 3.215 -0.011 -0.006", "N 0.536 -2.736 -1.696", "N 0.547 2.750 -1.687", "N 0.559 -0.001 -3.254", "N 3.129 0.934 -1.695", "Ga 0.637 -1.828 3.164", "Ga -1.964 0.003 3.159", "Ga -1.964 -2.747 1.566", "Ga -1.961 2.769 1.557", "Ga -0.094 -1.826 -3.274", "Ga 0.616 3.713 0.000"]}, "run_times": ["r²SCAN+rVV10 relaxation of the unit cell in our DFT code, with starts or steps proposed by the learned potential PET-MAD, and its Berry phases (4 atoms): 25 s on 8 vCPUs (AMD EPYC).", "r²SCAN+rVV10 relaxations and elastic bands of a clean wall in our DFT code, with starts or steps proposed by the learned potential PET-MAD (60 atoms): 821 s on 8 vCPUs (AMD EPYC).", "r²SCAN+rVV10 single points in our DFT code, with a search for lower electronic states (60 atoms): 89 s on 8 vCPUs (AMD EPYC).", "r²SCAN+rVV10 relaxations and elastic bands of the clean wall in the defect's cell, in our DFT code, with starts or steps proposed by the learned potential PET-MAD (240 atoms): 3,307 s on 32 vCPUs (AMD EPYC).", "r²SCAN+rVV10 relaxations of the defect with the wall at one place, in our DFT code, with starts or steps proposed by the learned potential PET-MAD, 8 runs (240 atoms): 155 to 359 s each on 16 vCPUs (AMD EPYC, Intel Xeon).", "r²SCAN+rVV10 relaxations in our DFT code, where the defect's forms at the wall's places differed, from each other's: 13 s on 16 vCPUs (Intel Xeon).", "r²SCAN+rVV10 elastic bands of one step of the wall, in our DFT code, with starts or steps proposed by the learned potential PET-MAD, 5 runs (240 atoms): 2,009 to 12,124 s each on 16 vCPUs (AMD EPYC, Intel Xeon).", "r²SCAN+rVV10 single points in our DFT code, with a search for lower electronic states, 2 runs (240 atoms): 791 to 1,788 s each on 16 vCPUs (AMD EPYC 9755, Intel Xeon).", "r²SCAN relaxation of the unit cell in our DFT code, with starts or steps proposed by the learned potential PET-MAD, and its Berry phases (4 atoms): 25 s on 8 vCPUs (AMD EPYC).", "r²SCAN single points in our DFT code, with a search for lower electronic states, 2 runs (240 atoms): 1,251 to 1,589 s each on 16 vCPUs (AMD EPYC 9755, Intel Xeon).", "PBEsol relaxation of the unit cell in our DFT code, with starts or steps proposed by the learned potential PET-MAD, and its Berry phases (4 atoms): 22 s on 8 vCPUs (AMD EPYC).", "PBEsol single points in our DFT code, with a search for lower electronic states, 2 runs (240 atoms): 424 to 1,254 s each on 16 vCPUs (AMD EPYC, AMD EPYC 9755).", "LDA relaxation of the unit cell in our DFT code, with starts or steps proposed by the learned potential PET-MAD, and its Berry phases (4 atoms): 28 s on 8 vCPUs (AMD EPYC).", "LDA single points in our DFT code, with a search for lower electronic states, 2 runs (240 atoms): 297 to 1,045 s each on 16 vCPUs (AMD EPYC, Intel Xeon 6975P-C).", "HSE06 relaxation of the unit cell in our DFT code, with starts or steps proposed by the learned potential PET-MAD (4 atoms): 28 s on 8 vCPUs (AMD EPYC).", "HSE06 single points in our DFT code, with a search for lower electronic states, 2 runs (240 atoms): 207 to 384 s each on one H100."]}